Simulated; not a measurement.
{"formula": "Ca4Sb2O", "space_group": "P2_1/m", "property": "orbital make-up of the electronic states", "method": {"name": "r²SCAN+rVV10, with Löwdin's projections of the states", "program": "our DFT code", "known_error": "In our tests on 61 crystals, our DFT code and VASP agreed within 0.05 eV on a centre and 1 point on a share nine times in ten, but another choice of orbitals often changes a share by 10 to 60% of itself, and typically moves a centre by 0.1 eV, or by 0.3 for an early metal's d and 0.7 for a metal's p."}, "notes": ["Our DFT code projects the states on free atoms' orbitals, made orthogonal by Löwdin's method, and our own script averages over energy, so counts and shares are approximate.", "A shell's centre is the mean energy of the middle 80% of its filled states, over all its element's atoms, and its marks are the means around their 10% and 90% points. Its count includes its share of the bonds, so a formally empty shell has one too.", "What a shell has below the lowest energy that is counted, as in the 2s bands of N, O and F, is left out, so its count can be short.", "Energies are from the valence-band top, and states are counted down to −12 eV, or −17 for Sb 5s. A shell may have gaps between its marks, so its centre is a mean and needn't be a level. Weight in a distant band can pull a mark far out, and the centre too.", "The shares of the highest filled and the lowest empty state are means over any states that are degenerate with them. Those within 0.3 eV can differ, since a flatter band nearby can outweigh that state.", "The empty d shell of Ca is projected on for the shares, and not for the counts.", "The d shell of Ca is wide enough to take in part of the neighbours' states, so its weight in the filled states can be too high.", "These states are calculated without spin–orbit coupling, which would split Sb 5p.", "The remaining notes are on the crystal's structure and ground state.", "Without spin–orbit coupling, a narrow gap in r²SCAN+rVV10 of a compound of Sb, Te, Hg or Tl can be too wide as well as too narrow."], "caution": "Some of these results are doubtful; see the notes after them.", "values": {"filled_shells": {"Sb 5s": {"electrons_per_atom": 1.8, "centre_eV": -8.3, "lower_mark_eV": -8.6, "upper_mark_eV": -7.5}, "Sb 5p": {"electrons_per_atom": 4.9, "centre_eV": -1.37, "lower_mark_eV": -2.5, "upper_mark_eV": -0.5}, "O 2p": {"electrons_per_atom": 5.4, "centre_eV": -3.73, "lower_mark_eV": -3.9, "upper_mark_eV": -2.9}}, "shares_within_0.3_eV_of_the_valence_band_top_percent": {"Sb 5p": 75, "Ca 3d": 18, "O 2p": 3, "the rest": 3}, "shares_within_0.3_eV_of_the_conduction_band_bottom_percent": {"Ca 3d": 50, "Sb 5p": 5, "O 2p": 2, "Sb 5s": 1, "the rest": 41}, "shares_of_the_highest_filled_state_percent": {"Sb 5p": 81, "Ca 3d": 11, "O 2p": 5, "the rest": 4}, "shares_of_the_lowest_empty_state_percent": {"Ca 3d": 41, "O 2p": 5, "Sb 5p": 3, "Sb 5s": 1, "the rest": 50}}, "structure": {"cell": {"a": 6.542, "b": 6.853, "c": 9.214, "beta": 110.75}, "sites": [["Ca", "2e", 0.0694, 0.25, 0.3443], ["Ca", "2e", 0.1309, 0.25, 0.9545], ["Ca", "4f", 0.4935, 0.5098, 0.7318], ["Sb", "2e", 0.6921, 0.25, 0.0314], ["Sb", "2e", 0.8067, 0.25, 0.5827], ["O", "2e", 0.2824, 0.25, 0.2108]], "relaxed_in": "r²SCAN+rVV10", "starting_structure": "a calculated one from the Alexandria database"}, "ground_state": {"method": "r²SCAN+rVV10", "program": "our DFT code", "energy_above_hull_meV_per_atom": 120, "magnetic_order": "none"}, "notes_on_the_results": {"notes": ["The rest of the states lies in shells that aren't named, such as most elements' outer s, or in no orbital, as between the atoms. At the conduction-band bottom it is so large that the named shells are a poor description. Most metals' empty p shells aren't projected on, so their neighbours' counts and shares take in part of that weight.", "The remaining notes are on the crystal's structure and ground state.", "The crystal lies 120 meV per atom above another structure of this formula, a measured one (COD 7221475) in space group I4/mmm."]}, "run_times": {"this_property": ["Our DFT code, r²SCAN+rVV10 single point with density of states, 2 runs (14 atoms, 100 k-points, 504-point k-mesh for the density of states): 55 to 63 s each on 16 vCPUs (Intel Xeon).", "Of these, the runs added for the analysis of the shells (methods run: r²SCAN+rVV10) used 17 vCPU-minutes.", "Of these, the runs added for the analysis of the band edges (methods run: r²SCAN+rVV10) used 15 vCPU-minutes.", "A calculation may also rest on runs that weren't added for it."]}}